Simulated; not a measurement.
{"formula": "BaAg2SnS4", "space_group": "I222", "property": "the gap and the moments in a hybrid functional", "method": {"name": "a hybrid functional, starting from the crystal as relaxed in r²SCAN", "program": "dft", "settings": {"hybrid": "r2SCANh"}, "run_in": "r²SCANh", "as_run": ["The DFT code calculated the crystal as relaxed in r²SCAN, with no atom moved, in r²SCANh, which has 10% exact exchange at every range, with the rest of exchange and correlation from r²SCAN."], "in_general": "Bands and any moments are made self-consistent in the hybrid from the ground state's magnetic order, with atoms held and without spin–orbit coupling. The less a crystal screens, the more exact exchange it needs. In our tests against 125 nonmagnetic solids' measured gaps, HSE06 was mostly nearer where PBE0 gave under 5 eV, which averaged 0.5 too wide. PBE0 was nearer above. Beyond 6.5 eV both fell short. The DFT code gives the levels and the moments, and our own scripts find the band edges among them."}, "notes": ["The DFT code calculated the crystal as relaxed in r²SCAN, with no atom moved, in r²SCANh, which has 10% exact exchange at every range, with the rest of exchange and correlation from r²SCAN."], "structure": {"cell": {"a": 6.862, "b": 7.232, "c": 8.188}, "sites": [["Ag", "4i", 0, 0, 0.3134], ["Ba", "2b", 0.5, 0, 0], ["Sn", "2d", 0, 0.5, 0], ["S", "8k", 0.2031, 0.3088, 0.1701]], "relaxed_in": "r²SCAN", "starting_structure": "a measured one from the Crystallography Open Database"}, "values": {"band_gap_by_r²SCANh_in_eV": 1.39}, "notes_on_the_results": {"notes": ["Band gap (r²SCANh): 1.39 eV, indirect, from the zone-boundary point k = (0, 0, 1) to Γ. The least direct gap is 1.90 eV, at the zone-boundary point k = (0, 0, 1). r²SCAN's own gap is 0.82 eV, and its least direct gap is 1.30 eV. Here k is in the reciprocal axes of the conventional cell."]}, "run_times": {"this_calculation": ["r²SCANh single point (8 atoms, 96 k-points): 13 s on 16 vCPUs (AMD EPYC)."]}}